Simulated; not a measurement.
{"formula": "FrMg4Sb3", "space_group": "P4/mmm", "property": "refractive index and optical absorption", "method": {"name": "r²SCAN+rVV10 by independent particles, moved to HSE06's gap, without excitons, local fields, phonons or spin–orbit coupling", "program": "dft", "known_error": "In our tests on 54 crystals with direct gaps over 1.2 eV, it missed the refractive index measured below the gap by 3% on average, while Abbe numbers were about a quarter too high, and absorption near the edge was often only half the measured."}, "notes": ["If p, d or f levels of Sb form a band edge, spin–orbit coupling mixes them, which can brighten a weak or forbidden transition, though not one that parity forbids.", "The onsets share the error of HSE06's gap. In our tests on 150 semiconductors to which it gave 1 to 4 eV, HSE06 missed the measured gap by 0.3 eV on average, and was up to about 1 eV too narrow in ionic ones.", "The remaining notes are on the crystal's structure and ground state.", "Nearly all the compounds of Fr from which the hull is built are copies of like elements' compounds, so a missing competing phase is likelier than usual.", "The gap in r²SCAN+rVV10 is typically 20 to 30% too narrow, by our tests.", "With spin–orbit coupling a gap in r²SCAN+rVV10 is usually too narrow, so it needn't be nearer the real one than the gap without."], "caution": "Some of these results are doubtful; see the notes after them.", "values": {"refractive_index_at_long_wavelengths": 2.88, "electronic_permittivity": 8.27, "refractive_index_at_589_nm": 3.35, "refractive_index_at_589_nm_by_polarisation": {"across c": 3.35, "along c": 3.36}, "birefringence_at_long_wavelengths": 0.007, "birefringence_at_589_nm": 0.012, "abbe_number": null, "onset_of_direct_absorption_at_1_per_μm_eV": 2.37, "onset_above_band_gap_eV": 0.95, "onset_of_direct_absorption_at_10_per_μm_eV": 2.92, "direct_absorption_at_589_nm_per_μm": 0.44, "efficiency_of_an_ideal_solar_cell_0.5_μm_thick_by_direct_absorption_percent": 14.1}, "structure": {"cell": {"a": 4.725, "c": 11.499}, "sites": [["Fr", "1a", 0, 0, 0], ["Mg", "4i", 0, 0.5, 0.3421], ["Sb", "1b", 0, 0, 0.5], ["Sb", "2h", 0.5, 0.5, 0.2094]], "relaxed_in": "r²SCAN+rVV10", "starting_structure": "a guess, made by putting other elements into another crystal's structure, with its cell estimated from like compounds, by learned potentials and a fit to DFT's volumes"}, "ground_state": {"method": "r²SCAN+rVV10", "program": "dft", "energy_above_hull_meV_per_atom": 0, "magnetic_order": "none"}, "notes_on_the_results": {"notes": ["Every transition is moved up by 0.16 eV, which makes the least direct gap 1.55 eV, as in HSE06. The band gap in HSE06 is 1.42 eV, and without phonons nothing is absorbed between the two.", "The transition across r²SCAN+rVV10's least direct gap, at Γ, is weak: its Kane energy 2|p|²/m is 0.05 eV, as a mean over polarisations (0.00 across c and 0.15 along c). That is summed over the 2 transitions within about 0.03 eV of the lowest. The first transition at that point whose mean Kane energy is 1 eV or more lies 0.82 eV higher.", "Direct absorption that is under 1 per μm, but can still matter in a thick piece, begins at the least direct gap of 1.55 eV.", "The polarisations' onsets lie close together: their spread, from where one reaches 1 per μm to where all do, is 0.05 eV.", "Up to 9 eV, the mean ε₂, smoothed by 0.1 eV, has a peak of 24 at 3.7 eV.", "Light of 589 nm lies above the direct gap, so the index there is the real part of a complex one, which we haven't tested and which can change fast with the wavelength. The mean index rises by 0.5482 from 656 to 486 nm, for an Abbe number of 4.3, which doesn't count, since the crystal absorbs at or near those wavelengths.", "Sunlight (AM1.5G) offers 31.9 mA/cm² above the band gap of 1.42 eV, of which a film 500 nm thick on a mirror, with no reflection at its front, absorbs 13.8 by direct transitions. With only the radiative loss of a perfect absorber with that gap, a film's efficiency would be 14.1%.", "Spin–orbit coupling, which is left out, narrows the least direct gap by 0.23 eV, and may move the onsets by as much. The absorption at 589 nm could then be much stronger."]}, "run_times": {"this_property": ["HSE06 single point with band energies (8 atoms, 64 k-points, bands at 1 k-point): 19 s on 16 vCPUs (Intel Xeon).", "r²SCAN+rVV10 single point with independent-particle optics, 2 runs (8 atoms, 72 k-points): 44 s (1 k-point for the optics, 14 empty bands) and 2.9 min (45 empty bands, k·p interpolation between the k-points) on 4 vCPUs (Intel Xeon).", "Together these used 20 vCPU-minutes."]}}